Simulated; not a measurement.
{"formula": "Lu0.25Y0.75VO3", "space_group": "Pnma", "property": "random alloy", "of": {"alloy": "Lu1-xYxVO3", "x": 0.75}, "method": {"name": "r²SCAN+U (U = 1 eV on V) on a special quasirandom cell of 80 atoms, at 0 K and without the entropy of mixing; the gap is HSE06's without spin–orbit coupling, from that cell's highest filled level to its lowest empty one", "program": "The DFT code, and icet 4.0 for the arrangement", "known_error": "In our tests on seven magnetic oxides of Ti or V, HSE06's gap was 0.9 to 2.2 eV wider than the measured one."}, "notes": ["The gap is that of one small arrangement, whose outermost levels may lie on a few atoms, so it can differ in a larger cell.", "In our tests two codes' mixing energies differed by up to 1.3 meV per atom, which here would be 0.03 eV in the interaction parameter.", "r²SCAN+U can choose the wrong magnetic order for an end member, or give one to a crystal that really has none.", "The cell holds only 4 Lu atoms, so it is a rough stand-in for a random alloy."], "values": {"band_gap_eV": 2.43, "mixing_energy_meV_per_atom": 1.8, "interaction_parameter_eV_per_shared_site": 0.049, "formation_energy_eV_per_atom": -3.277, "net_spin_moment_μB_per_atom": 0.4, "mean_sizes_of_spin_moments_in_atomic_spheres_μB": {"V": 1.52}, "density_g_per_cm3": 6.21, "volume_Å3_per_atom": 11.2, "volume_above_vegards_law_percent": 0.0}, "structure": {"cell": {"a": 5.661, "b": 7.534, "c": 5.252}, "sites": [[{"Lu": 0.25, "Y": 0.75}, "4c", 0.0715, 0.25, 0.48], ["V", "4a", 0, 0, 0], ["O", "4c", 0.4546, 0.25, 0.6169], ["O", "8d", 0.1893, 0.5582, 0.6938]], "relaxed_in": "r²SCAN+U", "starting_structure": "one between the relaxed LuVO3 and YVO3, both begun in the structure of LuVO3, which is a calculated one from the Materials Project"}, "ground_state": {"method": "r²SCAN+U", "program": "dft", "energy_above_hull_meV_per_atom": 2}, "notes_on_the_results": {"notes": ["The cell's spins were started in the ferromagnetic order that was found for YVO3, but any on Lu as they lie in LuVO3, with its ions' orbitals filled as in the end members. No other start was tried, so a lower state may exist, and a real alloy's spins may be disordered. The mixing energy is taken from each end member's own lowest state, which for LuVO3 is ferromagnetic.", "The structure is the supercell's average, in LuVO3's symmetry, and the atoms lie up to 0.06 Å from its sites. A learned potential took the relaxation's first steps, and DFT finished it.", "The formation energy is relative to hcp Y (ferromagnetic in r²SCAN, unlike the real metal; the moments lower that metal by about 40 meV per Y atom), hcp Lu (ferromagnetic in r²SCAN, unlike the real metal; the moments lower that metal by about 25 meV per Lu atom), V's fitted energy and O₂'s fitted energy."]}, "run_times": {"this_property": ["r²SCAN+U single point, 14 runs (20 atoms): from 8 s (24 k-points, spin-polarised, light settings) to 52 s (180 k-points, spin-polarised) on 4 vCPUs, summing to 6.1 min.", "r²SCAN+U single point, 17 runs (spin-polarised): from 15 s (20 atoms, 54 k-points, light settings) to 63 s (40 atoms, 96 k-points) on 16 vCPUs (AMD EPYC), summing to 8.3 min.", "r²SCAN+U search for the lowest filling of the orbitals, 4 runs (20 atoms, 18 k-points, spin-polarised, light settings): 44 s to 20 min each on 4 vCPUs, summing to 37 min.", "r²SCAN+U relaxation (20 atoms, 90 k-points, spin-polarised, 9 steps): 2.0 min on 4 vCPUs (AMD EPYC 9R45).", "r²SCAN+U relaxation, 2 runs (spin-polarised, 4 steps): 45 s (20 atoms, 192 k-points) and 65 s (40 atoms, 3×3×3 k-mesh) on 16 vCPUs (AMD EPYC).", "r²SCAN+U single point with band energies, 3 runs (20 atoms, 192 k-points, spin-polarised): from 30 s (bands at 7 k-points) to 2.5 min (bands at 74 k-points) on 4 vCPUs, summing to 4.3 min.", "The learned potential PET-OMat, first guess at the structure, which DFT may not use (20 atoms): 9 s on 4 vCPUs (Intel Xeon).", "r²SCAN+U single point, 10 runs (20 atoms): from 9 s (90 k-points, light settings) to 67 s (90 k-points, spin-polarised, light settings) on 4 vCPUs (AMD EPYC), summing to 6.9 min.", "r²SCAN+U single point, 24 runs (spin-polarised): from 17 s (20 atoms, 90 k-points, light settings) to 23 min (80 atoms, 48 k-points) on 16 vCPUs, summing to 45 min.", "r²SCAN+U relaxation, 4 runs (spin-polarised): from 31 s (20 atoms, 36 k-points, 8 steps) to 17 min (80 atoms, 3×3×3 k-mesh, 6 steps) on 16 vCPUs (AMD EPYC), summing to 19 min.", "r²SCAN+U single point with band energies, 6 runs (spin-polarised): from 15 s (20 atoms, 200 k-points, bands at 24 k-points) to 25 min (80 atoms, 48 k-points, bands at 61 k-points) on 16 vCPUs (AMD EPYC), summing to 91 min.", "The learned potential PET-OMat, relaxations of the shaken end members, with the choice of their supercell (80 atoms): 58 s on 4 vCPUs (AMD EPYC).", "icet and the learned potential PET-OMat, search for a special quasirandom structure, and its relaxation to start DFT from (80 atoms): 27 s on 4 vCPUs (Intel Xeon).", "HSE06 single point with band energies (80 atoms, 8 k-points, bands at 3 k-points, spin-polarised): 9.5 min on 32 vCPUs (AMD EPYC).", "Together these used 53 vCPU-hours.", "Its runs, timed or not, include those on its pure end members."]}}